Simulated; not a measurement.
{"formula": "Tl2TbYS4", "space_group": "P2/m", "property": "effective masses", "method": {"name": "r²SCAN+rVV10 without spin–orbit coupling or phonons, as the bare bands' conductivity masses, averaged over each edge's carriers at 300 K", "program": "Our DFT code and BoltzTraP2 26.3.1", "known_error": "We have no test with 4f electrons in the core, and in our tests against HSE06 with spin–orbit coupling, r²SCAN's mean masses were 8% off for the electrons of 12 semiconductors and 13% off for the holes of nine, which were mostly too light."}, "notes": ["A carrier's mass is the harmonic mean over directions.", "The distance to the next band is the least at one k-point, among the states within 0.1 eV of the edge.", "Spin–orbit coupling on its heavy atoms can change the masses markedly.", "Real 4f levels, which are left out, can lie within the gap, and then take the place of a band edge.", "Coordinates of k are in the reciprocal axes of the conventional cell.", "The remaining notes are on the crystal's structure and ground state.", "Tb is calculated as trivalent, with its 4f electrons held in the core, so their moment and levels are left out. Its PAW file is pslibrary's, regenerated with an added f projector that was set by agreement with VASP.", "The gap in r²SCAN+rVV10 is typically 20 to 30% too narrow, by our tests.", "With spin–orbit coupling a gap in r²SCAN+rVV10 is usually too narrow, so it needn't be nearer the real one than the gap without.", "The ground state's values with spin–orbit coupling are our DFT code's without it, plus the changes that VASP finds in r²SCAN, since our DFT code can't add it with our PAW files that hold 4f electrons in the core."], "caution": "The crystal's structure or ground state is in some doubt; see the notes after the results.", "values": {"electron_mass_mₑ": 1.0, "electron_masses_by_direction_mₑ": {"normal to the ab plane": 0.73, "along b": 1.2, "along a": 1.3}, "electron_density_of_states_mass_mₑ": 1.6, "effective_density_of_conduction_states_at_300_K_per_cm3": 5.1e+19, "conduction_bottom_at": "zone-boundary point k = (0.5, 0.5, −0.5)", "distance_to_the_next_conduction_band_eV": 0.03, "hole_mass_mₑ": 0.36, "hole_masses_by_direction_mₑ": {"normal to the ab plane": 0.2, "along b": 0.59, "along a": 0.59}, "hole_density_of_states_mass_mₑ": 0.4, "effective_density_of_valence_states_at_300_K_per_cm3": 6.4e+18, "valence_top_at": "zone-boundary point k = (0, 0, 0.5)", "distance_to_the_next_valence_band_eV": 0.8}, "structure": {"cell": {"a": 6.928, "b": 4, "c": 7.805, "beta": 107.21}, "sites": [["Tl", "1a", 0, 0, 0], ["Tl", "1e", 0.5, 0.5, 0], ["Tb", "1f", 0, 0.5, 0.5], ["Y", "1g", 0.5, 0, 0.5], ["S", "2m", 0.2343, 0, 0.7008], ["S", "2n", 0.2672, 0.5, 0.2996]], "relaxed_in": "r²SCAN+rVV10", "starting_structure": "a calculated one from the Alexandria database"}, "ground_state": {"method": "r²SCAN+rVV10", "program": "our DFT code", "energy_above_hull_meV_per_atom": 0, "magnetic_order_without_4f_moments": "none"}, "notes_on_the_results": {"notes": ["The remaining notes are on the crystal's structure and ground state.", "The ground state's band edges weren't searched for again with spin–orbit coupling, so its gap with that may be too wide."]}, "run_times": {"this_property": ["Our DFT code, r²SCAN+rVV10 single point with band energies (8 atoms, 50 k-points, bands at 75 k-points): 15 s on 4 vCPUs (Intel Xeon).", "Our DFT code, r²SCAN+rVV10 single point with band energies, 4 runs (8 atoms, 50 k-points): from 11 s to 39 s (both of those: bands at 320 k-points) on 16 vCPUs (Intel Xeon), summing to 74 s.", "BoltzTraP2, band interpolation and Boltzmann transport (8 atoms, 5 bands, 577 irreducible k-points): 6 s on 4 vCPUs (AMD EPYC).", "Together these used 21 vCPU-minutes."]}}